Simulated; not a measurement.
{"series": "AlN with 16 X on cation sites, in a cell of 48 formula units, as a film at 0% strain", "what_changes": "the element X", "about": "These values are gathered from the members' own records, and the series may have further members that aren't given here. A pair of members is compared in the methods that have both. The methods disagree on it if two put it in opposite orders, each by more than any stated margin, and it's otherwise too close to tell if one is within that margin. Signs are counted likewise. A percentage is null where the mean size is within the margin. Agreement between methods doesn't show that they're right.", "quantities": [{"quantity": "the wurtzite phase's gap, in eV", "methods_and_checks": ["DFT, from structures that the learned potential PET-MAD proposed. Each semilocal functional has its own relaxations, and any other method is a single point on those of r²SCAN+rVV10. A film is a bulk cell, strained from its own composition's stress-free wurtzite phase. The gap counts a defect's level. The nearest checks against measurements follow. The HSE06 gap, against AlScN, AlBN, AlYN and ZnMgO films: 12% off on 13 values (mark 10%); the changes are 39% off; 7 of 8 go the right way. This missed our marks."], "members": [{"member": "Sc", "r²SCAN+rVV10": 3.7, "r²SCAN": 3.75, "PBEsol": 3.19, "LDA": 3.14, "HSE06": 4.58}, {"member": "Y", "r²SCAN+rVV10": 3.16, "r²SCAN": 3.19, "PBEsol": 2.68, "LDA": 2.68, "HSE06": 3.91}, {"member": "Gd", "r²SCAN+rVV10": 2.95, "r²SCAN": 2.98, "PBEsol": 2.5, "LDA": 2.52, "HSE06": 3.68}, {"member": "La", "r²SCAN+rVV10": 2.14, "r²SCAN": 2.17, "PBEsol": 1.72, "LDA": 1.75, "HSE06": 2.9}, {"member": "Lu", "r²SCAN+rVV10": 3.54, "r²SCAN": 3.56, "PBEsol": 3.0, "LDA": 3.1, "HSE06": 4.29}, {"member": "In", "r²SCAN+rVV10": 2.45, "r²SCAN": 2.46, "PBEsol": 1.98, "LDA": 2.15, "HSE06": 3.23}], "agreement": {"margin": 0.03, "all methods": {"on_each_member's_sign": {"agree": 6, "disagree": 0}, "on_each_pair's_order": {"agree": 15, "disagree": 0}}, "r²SCAN against r²SCAN+rVV10": {"on_each_member's_sign": {"agree": 6, "disagree": 0}, "on_each_pair's_order": {"agree": 15, "disagree": 0}, "mean_difference": 0.0283, "mean_absolute_difference_as_percent_of_the_mean_size": 0.9, "mean_absolute_difference_in_changes_between_members_as_percent_of_their_mean_size": 2.0}, "PBEsol against r²SCAN+rVV10": {"on_each_member's_sign": {"agree": 6, "disagree": 0}, "on_each_pair's_order": {"agree": 15, "disagree": 0}, "mean_difference": -0.478, "mean_absolute_difference_as_percent_of_the_mean_size": 16.0, "mean_absolute_difference_in_changes_between_members_as_percent_of_their_mean_size": 7.0}, "LDA against r²SCAN+rVV10": {"on_each_member's_sign": {"agree": 6, "disagree": 0}, "on_each_pair's_order": {"agree": 15, "disagree": 0}, "mean_difference": -0.433, "mean_absolute_difference_as_percent_of_the_mean_size": 14.5, "mean_absolute_difference_in_changes_between_members_as_percent_of_their_mean_size": 14.0}, "HSE06 against r²SCAN+rVV10": {"on_each_member's_sign": {"agree": 6, "disagree": 0}, "on_each_pair's_order": {"agree": 15, "disagree": 0}, "mean_difference": 0.775, "mean_absolute_difference_as_percent_of_the_mean_size": 25.9, "mean_absolute_difference_in_changes_between_members_as_percent_of_their_mean_size": 7.5}}}, {"quantity": "the barrier to uniform reversal by the layered hexagonal structure, in meV per formula unit", "methods_and_checks": ["DFT, from structures that the learned potential PET-MAD proposed. Each semilocal functional has its own relaxations, and any other method is a single point on those of r²SCAN+rVV10. A film is a bulk cell, strained from its own composition's stress-free wurtzite phase. A barrier is its top over the starting state, so it leaves out the larger climb from any lower structure on the way. Barriers have no measured values. The nearest checks against measurements follow, for r²SCAN+rVV10. The steepest slope of a uniform reversal's energy against its polarisation, in stress-free cells, against alloy films' coercive fields: 4.0 times as large on 9 values (mark 50%). This missed our marks. In clamped AlScN it's 6 times. Films switch by nuclei and moving walls. That slope's relative changes, against those of coercive fields: the changes are 39% off; 12 of 14 go the right way. This met our marks."], "members": [{"member": "Sc", "r²SCAN+rVV10": 228.8, "r²SCAN": 240.8, "PBEsol": 185.4, "LDA": 176.7, "HSE06": 227.4}, {"member": "Y", "r²SCAN+rVV10": 333.3, "r²SCAN": 333.4, "PBEsol": 295.8, "LDA": 305.2, "HSE06": 324.4}, {"member": "Gd", "r²SCAN+rVV10": 374.4, "r²SCAN": 368.5, "PBEsol": 341.6, "LDA": 355.1, "HSE06": 368.4}, {"member": "La", "note": "No value, as the reversed state had 1 of its 24 columns turn back."}, {"member": "Lu", "r²SCAN+rVV10": 317.4, "r²SCAN": 324.0, "PBEsol": 279.7, "LDA": 283.0, "HSE06": 332.1}, {"member": "In", "r²SCAN+rVV10": 522.9, "r²SCAN": 519.7, "PBEsol": 494.1, "LDA": 513.2, "HSE06": 517.5}], "agreement": {"margin": 2.0, "all methods": {"on_each_member's_sign": {"agree": 5, "disagree": 0}, "on_each_pair's_order": {"agree": 9, "disagree": 1}}, "r²SCAN against r²SCAN+rVV10": {"on_each_member's_sign": {"agree": 5, "disagree": 0}, "on_each_pair's_order": {"agree": 10, "disagree": 0}, "mean_difference": 1.92, "mean_absolute_difference_as_percent_of_the_mean_size": 1.6, "mean_absolute_difference_in_changes_between_members_as_percent_of_their_mean_size": 7.1}, "PBEsol against r²SCAN+rVV10": {"on_each_member's_sign": {"agree": 5, "disagree": 0}, "on_each_pair's_order": {"agree": 10, "disagree": 0}, "mean_difference": -36.0, "mean_absolute_difference_as_percent_of_the_mean_size": 10.1, "mean_absolute_difference_in_changes_between_members_as_percent_of_their_mean_size": 5.3}, "LDA against r²SCAN+rVV10": {"on_each_member's_sign": {"agree": 5, "disagree": 0}, "on_each_pair's_order": {"agree": 10, "disagree": 0}, "mean_difference": -28.7, "mean_absolute_difference_as_percent_of_the_mean_size": 8.1, "mean_absolute_difference_in_changes_between_members_as_percent_of_their_mean_size": 15.5}, "HSE06 against r²SCAN+rVV10": {"on_each_member's_sign": {"agree": 5, "disagree": 0}, "on_each_pair's_order": {"agree": 9, "disagree": 1}, "mean_difference": -1.4, "mean_absolute_difference_as_percent_of_the_mean_size": 2.0, "mean_absolute_difference_in_changes_between_members_as_percent_of_their_mean_size": 8.0}}}, {"quantity": "the barrier on the lowest free path found, in meV per formula unit", "methods_and_checks": ["DFT, from structures that the learned potential PET-MAD proposed. Each semilocal functional has its own relaxations, and any other method is a single point on those of r²SCAN+rVV10. A film is a bulk cell, strained from its own composition's stress-free wurtzite phase. A barrier is its top over the starting state, so it leaves out the larger climb from any lower structure on the way. On a free path the rows of atoms needn't reverse in step, so its barrier depends on the cell's size. The main method is r²SCAN+rVV10. The other methods have only the saddle that is highest in the main one. Barriers have no measured values. The nearest checks against measurements follow, for r²SCAN+rVV10. The steepest slope of a uniform reversal's energy against its polarisation, in stress-free cells, against alloy films' coercive fields: 4.0 times as large on 9 values (mark 50%). This missed our marks. In clamped AlScN it's 6 times. Films switch by nuclei and moving walls. That slope's relative changes, against those of coercive fields: the changes are 39% off; 12 of 14 go the right way. This met our marks."], "members": [{"member": "Sc", "r²SCAN+rVV10": 61.9, "r²SCAN": 59.3, "PBEsol": 59.9, "LDA": 61.2, "HSE06": 58.3}, {"member": "Y", "r²SCAN+rVV10": 27.7, "r²SCAN": 23.8, "PBEsol": 29.4, "LDA": 31.7, "HSE06": 22.8}, {"member": "Gd", "r²SCAN+rVV10": 25.6, "r²SCAN": 21.4, "PBEsol": 26.9, "LDA": 29.7, "HSE06": 18.4}, {"member": "La", "note": "No value, for a reason that its own record gives."}, {"member": "Lu", "r²SCAN+rVV10": 49.2, "r²SCAN": 44.8, "PBEsol": 49.7, "LDA": 53.2, "HSE06": 39.6}, {"member": "In", "r²SCAN+rVV10": 95.8, "r²SCAN": 89.2, "PBEsol": 93.7, "LDA": 99.2, "HSE06": 87.7}], "agreement": {"margin": 2.0, "all methods": {"on_each_member's_sign": {"agree": 5, "disagree": 0}, "on_each_pair's_order": {"agree": 9, "disagree": 0, "too_close_to_tell": 1}}, "r²SCAN against r²SCAN+rVV10": {"on_each_member's_sign": {"agree": 5, "disagree": 0}, "on_each_pair's_order": {"agree": 10, "disagree": 0}, "mean_difference": -4.34, "mean_absolute_difference_as_percent_of_the_mean_size": 8.3, "mean_absolute_difference_in_changes_between_members_as_percent_of_their_mean_size": 4.9}, "PBEsol against r²SCAN+rVV10": {"on_each_member's_sign": {"agree": 5, "disagree": 0}, "on_each_pair's_order": {"agree": 10, "disagree": 0}, "mean_difference": -0.12, "mean_absolute_difference_as_percent_of_the_mean_size": 2.9, "mean_absolute_difference_in_changes_between_members_as_percent_of_their_mean_size": 6.2}, "LDA against r²SCAN+rVV10": {"on_each_member's_sign": {"agree": 5, "disagree": 0}, "on_each_pair's_order": {"agree": 9, "disagree": 0, "too_close_to_tell": 1}, "mean_difference": 2.96, "mean_absolute_difference_as_percent_of_the_mean_size": 6.2, "mean_absolute_difference_in_changes_between_members_as_percent_of_their_mean_size": 5.8}, "HSE06 against r²SCAN+rVV10": {"on_each_member's_sign": {"agree": 5, "disagree": 0}, "on_each_pair's_order": {"agree": 10, "disagree": 0}, "mean_difference": -6.68, "mean_absolute_difference_as_percent_of_the_mean_size": 12.8, "mean_absolute_difference_in_changes_between_members_as_percent_of_their_mean_size": 8.7}}}, {"quantity": "the polarisation that reverses by the layered hexagonal structure, in μC/cm²", "methods_and_checks": ["DFT, from structures that the learned potential PET-MAD proposed. Each semilocal functional has its own relaxations, and any other method is a single point on those of r²SCAN+rVV10. A film is a bulk cell, strained from its own composition's stress-free wurtzite phase. The nearest checks against measurements follow, for r²SCAN+rVV10. The polarisation, against the remanent one of AlScN, AlBN, AlYN, AlGdN, GaScN and ZnMgO films: 7% off on 15 values (mark 10%); the changes are 37% off; 6 of 6 go the right way. This met our marks."], "members": [{"member": "Sc", "r²SCAN+rVV10": 110.5, "r²SCAN": 111.3, "PBEsol": 108.4, "LDA": 108.6}, {"member": "Y", "r²SCAN+rVV10": 105.7, "r²SCAN": 105.8, "PBEsol": 104.3, "LDA": 105.7}, {"member": "Gd", "r²SCAN+rVV10": 108.4, "r²SCAN": 108.2, "PBEsol": 107.1, "LDA": 108.8}, {"member": "La", "note": "No value, as the reversed state had 1 of its 24 columns turn back."}, {"member": "Lu", "r²SCAN+rVV10": 109.2, "r²SCAN": 109.4, "PBEsol": 108.0, "LDA": 109.4}, {"member": "In", "r²SCAN+rVV10": 125.7, "r²SCAN": 125.3, "PBEsol": 125.5, "LDA": 127.8}], "agreement": {"margin": 0.3, "all methods": {"on_each_member's_sign": {"agree": 5, "disagree": 0}, "on_each_pair's_order": {"agree": 8, "disagree": 1, "too_close_to_tell": 1}}, "r²SCAN against r²SCAN+rVV10": {"on_each_member's_sign": {"agree": 5, "disagree": 0}, "on_each_pair's_order": {"agree": 10, "disagree": 0}, "mean_difference": 0.1, "mean_absolute_difference_as_percent_of_the_mean_size": 0.3, "mean_absolute_difference_in_changes_between_members_as_percent_of_their_mean_size": 6.7}, "PBEsol against r²SCAN+rVV10": {"on_each_member's_sign": {"agree": 5, "disagree": 0}, "on_each_pair's_order": {"agree": 10, "disagree": 0}, "mean_difference": -1.24, "mean_absolute_difference_as_percent_of_the_mean_size": 1.1, "mean_absolute_difference_in_changes_between_members_as_percent_of_their_mean_size": 9.5}, "LDA against r²SCAN+rVV10": {"on_each_member's_sign": {"agree": 5, "disagree": 0}, "on_each_pair's_order": {"agree": 8, "disagree": 1, "too_close_to_tell": 1}, "mean_difference": 0.16, "mean_absolute_difference_as_percent_of_the_mean_size": 0.8, "mean_absolute_difference_in_changes_between_members_as_percent_of_their_mean_size": 20.0}}}]}